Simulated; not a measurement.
{"step": "Si2Cl6* → 2 SiCl3*", "covered_by": "Si*, 21 in the cell, or 16.9 a nm²", "face": "tetragonal MoSi₂(112)", "about": "Part of a network of reactions for the thermal atomic layer deposition of MoSi2 on itself. The slab was cut from the crystal at rev-vdW-DF2's lattice (a = 3.215, c = 7.867 Å), and is 8.3 Å thick, with its lowest 57% of atoms held and Si outermost. In rev-vdW-DF2 it had the lowest surface energy of 19 endings of 9 low-index faces that aren't polar, each in its smallest cell, at chemical potentials midway between those of the film's equilibria with its two neighbouring solids. In rev-vdW-DF2's tests of this slab with Cl, CO and an adatom, a finer k-mesh than the energies' moved an energy of adsorption by up to 0.02 eV (1.8%), a wider cell (where the site was the same) by 0.03 eV (2.3%), and more held layers by 0.09 eV (7.4%), where the percentages are of those energies' mean size. Its outer atoms shift off their symmetric places, in patterns that lie within 0.02 eV a cell of one another. The film is taken to be this form of the crystal, though it may grow in another, or be amorphous.", "method": "Plane-wave PAW DFT in our DFT code. rev-vdW-DF2 made the structures and vibrations, from starts that learned potentials proposed, and r²SCAN+rVV10, optB88-vdW and RPBE are single points on those structures. optB88-vdW is close kin to rev-vdW-DF2, so their agreement shows little. RPBE has no dispersion, so it binds large fragments too weakly, to the slab and to each other. A star marks what is adsorbed. Energies are electronic, with no zero-point energy unless they say so. PET-MAD ran with D3 dispersion. The slab is Mo24Si60, with its lowest 48 atoms held, in a cell of 1.24 nm² by 30 Å, with a dipole correction. Its k-mesh is 2×2 shifted for structures and 3×3 for energies, which are extrapolated from a Gaussian smearing of 0.2 eV. Each energy had a search for lower electronic states. rev-vdW-DF2's also tested for a magnet, and the other methods have spin only where it found one. In a bond or a structure the slab's atoms are marked (s) and the layer's (l), and z is from the slab's highest atom under the layer alone. Atoms count as bonded within 1.22 times the sum of their covalent radii plus 0.1 Å, and hollows of different stacking aren't told apart. Wavenumbers are with the slab held still, so by the reduced mass the stretch of a bond to one of its atoms is too low, by up to about half where that atom is much the lighter. The layer is held still too, so the stretch of a heavy atom's bond to one of its light atoms can be several times too low. The layer serves as the surface. Its atoms stay near their places in the lowest arrangement found in which all touch the slab, and none of the slab's moves by over about 1.8 Å. Each energy is taken against that layer alone. Whatever the equation names is added to the whole layer. Whether such a layer would form, or last at a process's temperature, isn't tested here. Each reactant and product is at its lowest found, in a cell of its own with the whole layer. But Si2Cl6* was sought by landing the free molecule, so a lower form may lie behind a barrier. A path may pass through such a form, and the values still count from the given one.", "the_layer_alone_in_rev-vdW-DF2": {"copies_by_their_bonds": {"Si to 1 Si": 10, "Si to 1 Mo and 2 Si": 5, "Si to 1 Mo and 3 Si": 2, "no bond to the slab": 2, "Si to 1 Mo and 1 Si": 1, "Si to 1 Mo and 4 Si": 1}, "contacts_of_bonding_length_between_copies": {"Si–Si": 33}, "it_rebuilds_the_face": "It moves atoms of the slab by up to about 1.6 Å."}, "search": "The learned potential PET-MAD began 18 scans and 40 guesses with the bonds half made, and refined the lowest. DFT tried 3 of its lowest paths, and a lower one may exist. Moves between sites are taken to be faster than the step.", "known_errors": ["Against 15 barriers of small molecules on Ru, Rh, Ir and NiAl, derived from measurements (three are those of functionals that match molecular beams, one of them RPBE), the mean absolute error was 0.41 eV (46% of the mean size) in rev-vdW-DF2, 0.50 (55%) in r²SCAN+rVV10, 0.35 (39%) in optB88-vdW and 0.16 (18%) in RPBE. On average rev-vdW-DF2 put the 7 from the gas 0.56 eV (77%) too low, the 5 splittings on the surface 0.29 eV (31%) too low and the 3 recombinations 0.28 eV (22%) too high. In rev-vdW-DF2, 29 differences between them of over 0.2 eV (0.87 on average) were 58% off, and 86% had the right sign. So rev-vdW-DF2 missed our pass mark (0.2 eV and 25%, with differences under 50% off and 85% right in sign). RPBE met it. Trends between faces are barely tested. No measured case had a halogen, a precursor or a large ligand, or was on Mo or a silicide.", "That check is of clean faces. Among spectators only two values were checked, water's binding among O on Ru and CO's barrier to burning among O on Rh (with 0.44 of a layer, against the measured 0.5), and the mean absolute error was 0.18 eV (20% of the mean size) in rev-vdW-DF2, 0.33 (37%) in r²SCAN+rVV10, 0.18 (21%) in optB88-vdW and 0.27 (30%) in RPBE. These are too few for a pass.", "A lower arrangement may exist. A fragment that is no step's reactant has seldom had such a start.", "Of 161 random states and tops on covered faces, a search twice as long from another seed found one lower by over 0.1 eV for 29 (18%), by 1.12 eV at most, and only a higher one for 25. It found one for 1 of the 2 that had none.", "In 14 random cases with no spin in the narrower cells, VASP's r²SCAN+rVV10 gave the saddles' heights over their two ends within 0.008 eV of this program's on average (1.0% of their mean size), and 0.04 eV at worst."], "outcome": "The top is a saddle that was converged on DFT's forces, with a negative curvature along its mode. DFT relaxations from its two sides gave the structures before and after it. Those could stop at 0.05 eV/Å, so either may be a shelf and no true minimum. It's the highest point of a path of several stages, not all of which DFT followed.", "top_above_the_reactants_eV": {"covered": {"rev-vdW-DF2": 0.75, "r²SCAN+rVV10": 0.94, "optB88-vdW": 0.78, "RPBE": 1.08, "range": "0.33 eV, 37% of their mean size (0.19 eV without RPBE)"}}, "top_above_the_free_molecule_eV": {"covered": {"rev-vdW-DF2": 0.09, "r²SCAN+rVV10": 0.26, "optB88-vdW": -0.03, "RPBE": 1.65, "range": "1.68 eV, 331% of their mean size (0.29 eV without RPBE)", "signs": "too near zero to tell"}}, "rates": {"about": "By transition-state theory, at kT/h over the highest in free energy of the top and the two sides, with no tunnelling, diffusion or count of equivalent paths. Where two fragments meet, a constant is per site, and is to be multiplied by both coverages. The adsorbate's atoms vibrate harmonically on a rigid slab, with imaginary modes and those under 50 cm⁻¹ raised to that, which understates the entropy of what is loosely bound. They leave out the layer's own vibrations and the entropy of its arrangements. The products apart have no energy here, so no rise to them is counted.", "°C": [200, 300, 400], "forward": {"rev-vdW-DF2_zero_point_change_to_the_top_eV": -0.05, "rev-vdW-DF2_prefactor_over_the_top_at_300_°C_per_s": "4.7e+12", "log10_rate_constant_per_s": {"rev-vdW-DF2": [5.2, 6.6, 7.5], "r²SCAN+rVV10": [3.2, 4.9, 6.1], "optB88-vdW": [4.9, 6.3, 7.3], "RPBE": [1.7, 3.6, 5.0], "range": [3.5, 3.0, 2.5], "range_without_RPBE": [2.0, 1.7, 1.4]}}, "from_the_gas": {"about": "Of an ideal gas that is trapped at every collision, and then either leaves or takes this step, on 15 sites a nm².", "collisions_per_site_and_s_at_10_Pa": [4900.0, 4500.0, 4100.0], "log10_chance_per_collision": {"rev-vdW-DF2": [-5.5, -5.2, -4.9], "r²SCAN+rVV10": [-7.3, -6.7, -6.2], "optB88-vdW": [-4.2, -4.1, -4.0], "RPBE": [-22.1, -18.9, -16.6], "range": [17.9, 14.8, 12.6], "range_without_RPBE": [3.1, 2.6, 2.2]}}}, "in_rev-vdW-DF2": {"apart": {"Si2Cl6*": "no bond to the slab"}, "along_the_path": {"before": {"eV_against_the_top_on_the_structures_mesh": -0.51, "parting_Si2–Si5_Å": 2.41, "bonded": "Si to 1 Si"}, "top": {"eV_against_the_top_on_the_structures_mesh": 0.0, "parting_Si2–Si5_Å": 2.9, "bonded": "Si to 1 Si; Cl to 1 Si"}, "after": {"eV_against_the_top_on_the_structures_mesh": -1.44, "parting_Si2–Si5_Å": 4.86, "bonded": "Si to 2 Si; Si to 1 Si"}}, "at_the_top": {"bonds_to_the_slab_Å": {"Si2–Si(l)": [2.41], "Cl8–Si(l)": [2.37]}, "own_bonds_Å": {"Cl1–Si2": 2.16, "Si2–Cl3": 2.07, "Si2–Cl4": 2.1, "Si2–Si5": 2.9, "Si5–Cl6": 2.09, "Si5–Cl7": 2.17, "Si5–Cl8": 2.4}, "bader_charge_e": -0.86, "bader_charges_e": {"Cl1": -0.73, "Si2": 1.9, "Cl3": -0.72, "Cl4": -0.71, "Si5": 1.5, "Cl6": -0.71, "Cl7": -0.73, "Cl8": -0.66}, "work_function_eV": {"the_layer_alone": 4.62, "with_it": 5.5}, "wavenumbers_cm-1": "60i 28 35 42 48 58 64 82 91 97 108 117 146 160 176 190 201 262 276 366 401 471 493 536", "structure_Å": "Cl1 0.00 0.00 4.19; Si2 2.11 -0.36 4.48; Cl3 2.55 1.11 5.87; Cl4 1.83 -2.28 5.27; Si5 4.78 -1.30 5.07; Cl6 5.03 -1.68 7.11; Cl7 6.80 -0.70 4.52; Cl8 4.94 -3.60 4.38; Si(l) 2.90 -0.15 2.21; Si(l) 5.68 -3.37 2.14"}}, "notes": ["Si2Cl6* is taken as it lands from the gas, with no full bond from its Si to the slab. A form with one may be much lower, and may be the one in which it lands on another face.", "The clean face's top is no saddle.", "In RPBE the reactant lies above the free molecule at this structure, so barriers and rates from that state mean little there."], "doubts": ["Some of these results are doubtful; see the notes after them."], "notes_on_the_results": {"doubts": ["Si2Cl6* moves distant atoms of the slab or the layer by up to 0.57 Å, so its energy may include a change of the face itself.", "The top moves distant atoms of the slab or the layer by up to 0.59 Å, so its energy may include a change of the face itself.", "The top is taken against the reactant's rearranged layer too."]}, "run_times": ["a search for a fragment's layers with the learned potential PET-MAD (113 atoms): 2,237 s on 16 vCPUs (AMD EPYC).", "anneals by molecular dynamics, and relaxations with a learned potential, and not DFT (105 atoms): 147 s on one shared H100.", "relaxations with a learned potential, and not DFT (105 atoms): 1 s on one shared H100.", "rev-vdW-DF2 relaxation of a slab in our DFT code, 5 runs (105 atoms): 83 to 172 s each on 16 vCPUs (AMD EPYC, Intel Xeon).", "rev-vdW-DF2 single point on a slab in our DFT code, with a search for lower electronic states, 6 runs (105 to 113 atoms): 35 to 936 s each on 16 vCPUs (AMD EPYC, Intel Xeon).", "a search for a fragment's poses with the learned potential PET-MAD (113 atoms): 2,212 s on 16 vCPUs (Intel Xeon).", "a search for a step's saddles with the learned potential PET-MAD (113 atoms): 2,945 s on 16 vCPUs (AMD EPYC).", "rev-vdW-DF2 search for a saddle and its ends in our DFT code, with the learned potential PET-MAD choosing the steps (113 atoms): 2,672 s on 16 vCPUs (AMD EPYC).", "r²SCAN+rVV10 single point on a slab in our DFT code, with a search for lower electronic states, 3 runs (105 to 113 atoms): 235 to 421 s each on 16 vCPUs (Intel Xeon).", "optB88-vdW single point on a slab in our DFT code, with a search for lower electronic states, 3 runs (105 to 113 atoms): 34 to 58 s each on 16 vCPUs (AMD EPYC).", "RPBE single point on a slab in our DFT code, with a search for lower electronic states, 3 runs (105 to 113 atoms): 51 to 73 s each on 16 vCPUs (AMD EPYC, Intel Xeon).", "rev-vdW-DF2 force constants of an adsorbate by finite differences in our DFT code, 2 runs (113 atoms): 493 to 962 s each on 16 vCPUs (AMD EPYC, Intel Xeon)."]}